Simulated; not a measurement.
{"formula": "YAuSn", "space_group": "F-43m", "property": "surface energy and band edges", "of": {"face": "(1 1 0)", "termination": "YAuSn, with YAuSn at 2.37 Å beneath it as cut"}, "method": {"name": "r²SCAN on a slab, with HSE06 for the band edges that are marked so", "program": "dft", "known_error": "In our tests on ten faces, ionisation energies were on average 0.4 eV off in HSE06 and 0.8 in r²SCAN, and up to 1.1 and 1.7 too low (MgO), and seven faces' affinities 0.3 and 0.4 eV off on average, and up to 0.9 and 1.2; the surface energy is untested."}, "notes": ["The band edges given are the crystal's own.", "The surface stress is rough: in our test on one face of a metal, it went from 0.8 to 1.9 N/m with the mesh and the thickness.", "The cut breaks 12.6 Y–Sn (3.35 Å), 6.3 Au–Sn (2.90 Å) and 6.3 Y–Au (2.90 Å) bonds per nm², for the two new faces together.", "The slab is bare and stoichiometric. A learned potential (PET-OMat) chose its cut and starting positions, from which r²SCAN relaxed it, with its middle held. A reconstruction may have been missed.", "The remaining notes are on the crystal's structure and ground state.", "In an intermetallic compound, boride, carbide or silicide of a transition metal, the gap in r²SCAN can be too wide as well as too narrow.", "With spin–orbit coupling a gap in r²SCAN is usually too narrow, so it needn't be nearer the real one than the gap without."], "caution": "Some of these results are doubtful; see the notes after them.", "structure": {"cell": {"a": 6.697}, "sites": [["Y", "4a", 0, 0, 0], ["Au", "4c", 0.25, 0.25, 0.25], ["Sn", "4b", 0.5, 0.5, 0.5]], "relaxed_in": "r²SCAN", "starting_structure": "a calculated one from the Alexandria database", "slab": {"atoms": 30, "thickness_A": 23.7, "surface_cell": {"a": 4.74, "b": 6.7, "gamma": 90.0}}}, "values": {"surface_energy_J_per_m2": 1.36, "ionisation_energy_eV": 3.98, "electron_affinity_eV": 3.85, "ionisation_energy_hse06_eV": 3.99, "electron_affinity_hse06_eV": 3.8, "work_function_eV": 3.87, "gap_at_face_eV": 0.0, "tensile_surface_stress_averaged_over_directions_N_per_m": 1.2, "outer_atoms_move_out_from_slab_middle_A": {"Y": -0.04, "Au": -0.09, "Sn": 0.2}}, "ground_state": {"method": "r²SCAN", "program": "dft", "energy_above_hull_meV_per_atom": 0, "magnetic_order": "none"}, "notes_on_the_results": {"notes": ["The face has states of its own at the Fermi level. Moments or a larger reconstruction could open a gap and lower the energy.", "HSE06 was run on a mesh that is coarse for a slab with no gap, so its band edges are less sure.", "The values leave out spin–orbit coupling, which takes the crystal's gap from 0.13 to 0.00 eV, and can move both band edges. If it inverts the bands, the real face may have states that cross the gap.", "The remaining notes are on the crystal's structure and ground state.", "Spin–orbit coupling takes the ground state's density of states at the Fermi level from 0.00 to 0.03 per eV per atom."]}, "run_times": {"this_property": ["The learned potential PET-OMat, first guess at the structure, which DFT may not use (3 atoms): 7 s on 4 vCPUs (AMD EPYC).", "The learned potential PET-OMat, screening and relaxations of candidate slabs, 4 runs (at most 128 atoms): from 31 s (1 face) to 2.4 min (8 faces) on 16 vCPUs (AMD EPYC), summing to 4.3 min.", "r²SCAN single point, 13 runs: from 14 s (3 atoms, 324 k-points) to 2.2 min (3 atoms, 3,024 k-points) on 4 vCPUs (Intel Xeon), summing to 12 min.", "r²SCAN single point, 14 runs: from 23 s (18 atoms, 144 k-points, cell with vacuum) to 8.5 min (66 atoms, 42 k-points, cell with vacuum) on 16 vCPUs (Intel Xeon), summing to 37 min.", "r²SCAN relaxation in a fixed cell, 8 runs (cell with vacuum): from 19 s (42 atoms, 16 k-points, 2 steps) to 5.1 min (48 atoms, 20 k-points, 4 steps) on 16 vCPUs, summing to 15 min.", "r²SCAN single point with band energies (42 atoms, 25 k-points, bands at 16 k-points, cell with vacuum): 62 s on 16 vCPUs (Intel Xeon).", "r²SCAN single point with band energies (3 atoms, 6×6×6 k-mesh, bands at 1 k-point): 6 s on 4 vCPUs (Intel Xeon).", "HSE06 single point, 4 runs: from 9 s (3 atoms, 6×6×6 k-mesh) to 14 min (48 atoms, 9 k-points, cell with vacuum) on 16 vCPUs, summing to 18 min.", "Together these used 21 vCPU-hours.", "These runs were for 6 cuts of its faces together."]}}